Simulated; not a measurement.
{"material": "amorphous Ge₂₈As₁₀Se₅₃S₉", "family": "infrared chalcogenide glasses", "design": {"base": "Se", "second": "As", "second_percent": 10, "third": "S", "third_percent": 9, "fourth": "Ge", "fourth_percent": 28}, "nominal_atomic_percent": {"As": 10.0, "Ge": 28.0, "S": 9.0, "Se": 53.0}, "method": "One cell of this glass, which learned potentials quenched from the melt and DFT then relaxed. One cell's values scatter about the glass's. The melts were cooled under a load, which was chosen to bring six trial glasses near their measured densities. So fast a quench leaves more disorder than a real glass has, and the composition may really crystallise or unmix. VASP then calculated the cells in r²SCAN+rVV10 at one k-point, without spin. A cell counts as relaxed if no force is over 0.15 eV/Å. A learned potential proposes how the ions follow a strain or a field, and directions in which it slides are pinned. That can leave one cell's modulus a fifth too high. The moduli are Voigt's averages, an upper bound. Neighbours are counted within 0.4 Å of the sum of their covalent radii but not across four-membered rings, and their means are over the atoms. The mean bond length averages each kind of bond's median. The formation energy is from the elements' crystals and molecules, whose runs had their own cutoff and k-meshes, with no correction. The electrons' responses are plain r²SCAN's. The spectrum is of independent electrons on a finer mesh, with the empty bands raised by HSE06's shift. Tauc's line is fitted where α is 100,000 to 400,000 per cm. The index is at 1550 nm, from that spectrum alone. The index leaves out the defects' absorption, below the Tauc gap or under 0.25 eV in r²SCAN. A nearly gapless cell's index can be a fifth from the others'.", "check_against_measurements": {"summary": "Against measurements on chalcogenide films and glasses, this method's mean error, and its root-mean-square error in a change, were: density 3% low and 4% (32 cases, and 1 with no value); Young's modulus 14% low and 20% (32 cases); index 7% high and 11% (18 cases); dielectric constant κ 4% high and 24% (8 cases, and 2 with no value); Tauc gap 22% low and 29% (27 cases). Over amorphous materials of all sorts, they were 1% high and 2% for 50 bond lengths, and 1% high and 13% for 53 coordination numbers. Between like materials the Tauc gap did no better than predicting no change. There were too few cases to judge dielectric constant κ. No formation energy or thermal conductivity was compared.", "properties": {"density": {"bar": "met", "least_change_taken_as_resolved": "10%"}, "Young's modulus": {"bar": "missed, with an error in a change of 20%, against a bar of 13% and 44% for predicting no change", "least_change_taken_as_resolved": "22%"}, "refractive index": {"bar": "missed, with an error in a change of 11%, against a bar of 3.5% and 22% for predicting no change", "least_change_taken_as_resolved": "13%"}, "mean bond length": {"bar": "missed, with an error in a change of 2.7% among films, against a bar of 2% and 22% for predicting no change", "least_change_taken_as_resolved": "4%"}, "mean coordination number": {"bar": "missed, with an error in a change of 13% (15% among films), against a bar of 10% and 69% for predicting no change", "least_change_taken_as_resolved": "17%"}}, "failed": {"Tauc gap, between like materials": "an error in a change of 29%, against a bar of 9% and 24% for predicting no change"}}, "atoms_in_the_cell": {"As": 10, "Ge": 28, "S": 9, "Se": 53}, "density_g_per_cm3": 4.053, "youngs_modulus_gpa": 14.626, "mean_coordination": 2.64, "mean_bond_length_angstrom": 2.376, "formation_energy_ev_per_atom": -0.168, "static_dielectric_constant": 9.356, "refractive_index": 2.548, "tauc_gap_ev": 1.754, "bulk_modulus_gpa": 9.851, "shear_modulus_gpa": 5.838, "electronic_dielectric_constant": 6.281, "hse06_gap_between_levels_at_gamma_ev": 1.258, "failures": [], "structure_from_the_learned_potential": {"cubic_cell_side_angstrom": 14.352, "positions_angstrom": {"As": [[11.415, 4.618, 0.767], [3.622, 3.514, 2.92], [7.711, 4.692, 5.228], [12.76, 10.585, 10.1], [14.066, 12.463, 11.134], [7.586, 6.874, 11.136], [7.391, 12.482, 0.405], [7.369, 11.22, 7.837], [8.692, 7.747, 3.054], [4.557, 10.3, 0.464]], "Ge": [[7.723, 0.822, 12.417], [5.177, 10.216, 5.474], [0.923, 6.608, 2.559], [7.388, 3.835, 10.397], [11.101, 1.625, 6.296], [5.808, 12.894, 10.455], [12.092, 0.792, 2.485], [4.215, 7.622, 12.566], [13.653, 0.806, 13.176], [3.112, 12.202, 6.223], [9.927, 1.585, 9.387], [13.166, 8.807, 1.971], [2.227, 5.792, 5.873], [1.332, 5.859, 11.614], [11.133, 9.919, 4.309], [13.593, 7.47, 5.799], [10.723, 11.853, 7.553], [13.933, 1.215, 8.636], [2.887, 2.873, 7.299], [12.318, 6.449, 12.679], [3.564, 0.106, 9.301], [7.252, 9.824, 2.675], [13.995, 12.471, 0.717], [0.193, 1.666, 4.948], [2.377, 0.639, 4.298], [13.189, 7.255, 9.501], [3.07, 4.909, 0.103], [9.172, 3.028, 3.06]], "S": [[7.675, 13.072, 11.613], [13.256, 2.538, 3.382], [3.081, 7.143, 0.115], [1.118, 7.331, 7.019], [5.119, 9.501, 3.393], [11.434, 7.424, 10.887], [3.136, 9.984, 6.358], [7.098, 2.923, 3.896], [2.839, 2.237, 9.426]], "Se": [[9.42, 10.444, 8.914], [9.933, 1.465, 11.748], [9.729, 14.157, 7.689], [10.07, 4.569, 4.635], [5.808, 0.058, 8.627], [6.184, 6.411, 13.038], [13.506, 5.78, 4.184], [6.058, 2.387, 11.749], [9.023, 4.99, 11.643], [12.547, 12.713, 13.077], [9.922, 8.079, 5.118], [5.383, 12.577, 5.67], [9.935, 0.788, 3.526], [13.223, 0.168, 6.275], [6.297, 5.698, 9.457], [7.643, 0.594, 0.418], [12.882, 12.968, 2.801], [1.978, 13.138, 8.113], [3.034, 6.685, 3.921], [6.905, 9.163, 6.667], [13.53, 9.644, 4.681], [1.109, 14.209, 0.29], [12.667, 14.108, 10.114], [0.77, 3.63, 6.351], [3.781, 13.578, 11.497], [0.282, 9.108, 9.871], [4.132, 9.964, 12.456], [12.983, 11.33, 7.822], [1.473, 4.176, 1.755], [0.15, 7.148, 13.225], [4.991, 12.664, 0.378], [7.835, 12.161, 2.8], [10.985, 10.091, 2.0], [9.066, 3.953, 0.874], [11.93, 7.183, 7.468], [2.334, 3.88, 12.475], [5.842, 10.681, 9.621], [1.834, 12.703, 4.298], [3.976, 4.976, 7.249], [12.194, 4.097, 12.886], [10.237, 11.929, 5.229], [10.983, 6.992, 0.185], [11.877, 2.754, 8.67], [4.032, 1.382, 5.88], [3.08, 7.043, 10.566], [8.174, 2.825, 8.403], [14.26, 5.149, 9.876], [6.814, 6.563, 3.965], [6.828, 9.437, 0.372], [3.522, 1.203, 2.322], [11.701, 1.431, 0.312], [5.033, 4.009, 1.034], [0.515, 10.328, 0.955]]}}, "structure_relaxed_by_dft": {"cubic_cell_side_angstrom": 14.38, "positions_angstrom": {"As": [[11.465, 4.638, 0.78], [3.479, 3.766, 3.106], [7.931, 4.864, 5.203], [12.778, 10.429, 10.105], [13.98, 12.371, 11.154], [7.696, 6.914, 10.992], [7.327, 12.614, 0.399], [7.333, 11.233, 7.88], [8.835, 7.925, 3.032], [4.581, 10.337, 0.459]], "Ge": [[7.635, 0.888, 12.412], [5.167, 10.265, 5.433], [1.3, 7.033, 2.681], [7.345, 3.842, 10.312], [10.936, 1.549, 6.275], [5.737, 12.901, 10.494], [12.215, 0.853, 2.476], [4.301, 7.74, 12.475], [13.64, 0.639, 13.103], [3.074, 12.213, 6.235], [9.859, 1.539, 9.402], [13.397, 8.815, 2.081], [2.18, 5.378, 5.462], [1.441, 5.932, 11.634], [11.284, 9.924, 4.357], [13.806, 7.36, 5.83], [10.701, 11.817, 7.567], [13.72, 0.864, 8.693], [2.631, 2.903, 7.507], [12.437, 6.44, 12.678], [3.407, 0.041, 9.366], [7.351, 9.984, 2.666], [14.176, 12.486, 0.744], [0.007, 1.671, 5.19], [2.16, 0.702, 4.475], [13.292, 7.14, 9.428], [3.187, 5.055, 0.119], [9.251, 3.037, 3.035]], "S": [[7.655, 13.172, 11.578], [13.264, 2.591, 3.48], [3.227, 7.289, 0.022], [1.281, 7.042, 6.927], [5.221, 9.594, 3.332], [11.545, 7.343, 10.837], [3.103, 9.98, 6.259], [7.231, 3.027, 3.992], [2.595, 2.108, 9.612]], "Se": [[9.398, 10.405, 8.914], [9.838, 1.583, 11.764], [9.621, 14.095, 7.736], [10.251, 4.635, 4.48], [5.65, 0.018, 8.655], [6.298, 6.545, 12.924], [13.745, 5.913, 4.015], [5.985, 2.439, 11.707], [9.04, 4.958, 11.526], [12.598, 12.536, 13.21], [9.984, 8.123, 5.148], [5.35, 12.629, 5.708], [10.013, 0.794, 3.484], [12.979, 0.02, 6.214], [6.357, 5.754, 9.337], [7.541, 0.695, 0.394], [13.024, 13.057, 2.776], [1.874, 13.069, 8.128], [3.343, 6.95, 3.965], [6.917, 9.226, 6.625], [13.657, 9.616, 4.726], [1.211, 14.19, 0.071], [12.334, 13.812, 10.221], [0.311, 3.314, 6.883], [3.704, 13.522, 11.562], [0.319, 9.034, 9.77], [4.164, 10.094, 12.454], [12.95, 11.232, 7.843], [1.507, 4.572, 1.774], [0.229, 7.221, 13.243], [4.919, 12.735, 0.474], [7.929, 12.322, 2.755], [11.122, 10.116, 2.054], [9.125, 3.91, 0.826], [12.032, 7.059, 7.409], [2.516, 3.996, 12.517], [5.851, 10.662, 9.697], [1.785, 12.748, 4.329], [3.837, 4.871, 7.359], [12.356, 4.09, 12.965], [10.293, 11.912, 5.231], [11.014, 6.967, 0.105], [11.857, 2.614, 8.743], [3.788, 1.422, 6.042], [3.143, 7.114, 10.498], [8.129, 2.746, 8.353], [14.365, 5.066, 9.985], [6.951, 6.675, 3.902], [6.895, 9.559, 0.353], [3.132, 1.451, 2.464], [11.81, 1.427, 0.283], [5.011, 4.054, 1.171], [0.754, 10.413, 1.141]]}}, "run_times": ["melt and quench on a learned NEP in LAMMPS, and an anneal on PET-MAD-S 1.6, 6 runs (100 atoms): 958 to 1,027 s each on 4 vCPUs (AMD EPYC).", "r²SCAN+rVV10 relaxation in VASP, 6 runs (100 atoms): 809 to 1,643 s each on 16 vCPUs (AMD EPYC).", "r²SCAN response to a field in VASP, 4 runs (100 atoms): 1,312 to 2,097 s each on 16 vCPUs (AMD EPYC, Intel Xeon).", "r²SCAN+rVV10 force constants in VASP, 4 runs (100 atoms): 460 to 775 s each on 16 vCPUs (AMD EPYC, Intel Xeon).", "r²SCAN+rVV10 elastic constants in VASP, 6 runs (100 atoms): 774 to 3,764 s each on 16 vCPUs (AMD EPYC, Intel Xeon).", "HSE06 levels in VASP, 4 runs (100 atoms): 168 to 296 s each on 16 vCPUs (AMD EPYC).", "r²SCAN optical spectrum in VASP, 4 runs (100 atoms): 418 to 933 s each on 16 vCPUs (AMD EPYC, Intel Xeon)."]}